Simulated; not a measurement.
{"formula": "LuRhAl", "space_group": "Pnma", "property": "electric field gradients and quadrupole couplings", "method": {"name": "r²SCAN", "program": "dft", "known_error": "In our tests on 74 crystals, 83 quadrupole couplings of various elements lay typically 10% from the measured ones, and within 25% four times in five, though small ones can be far off."}, "notes": ["The gradients are for atoms at rest. Vzz is the tensor's principal value of largest size. A coupling is the size of eQVzz/h, for the isotope's tabulated quadrupole moment Q (Stone, IAEA, INDC(NDS)-0833, 2021).", "Spin–orbit coupling is left out, which can move the gradients at and beside Lu. In our tests it moved some heavy elements' by next to nothing, and Bi's in Bi₂Se₃ by over half."], "caution": "Some of these results are doubtful; see the notes after them.", "values": {"sites": {"Lu": {"Vzz_1e21_V_per_m2": 8.13, "asymmetry": 0.28, "isotope": "175Lu", "quadrupole_coupling_size_MHz": 686, "highest_NQR_line_MHz": 146}, "Rh": {"Vzz_1e21_V_per_m2": 8.71, "asymmetry": 0.31}, "Al": {"Vzz_1e21_V_per_m2": -1.4, "asymmetry": 0.25, "Vzz_axis": "at 59° to its shortest bond (to Rh)", "isotope": "27Al", "quadrupole_coupling_size_MHz": 4.98, "highest_NQR_line_MHz": 1.47}}}, "structure": {"cell": {"a": 6.692, "b": 4.157, "c": 7.832}, "sites": [["Lu", "4c", 0.0346, 0.25, 0.178], ["Rh", "4c", 0.2636, 0.25, 0.8757], ["Al", "4c", 0.1372, 0.25, 0.5587]], "relaxed_in": "r²SCAN", "starting_structure": "a calculated one from the Open Quantum Materials Database"}, "ground_state": {"method": "r²SCAN", "program": "dft", "energy_above_hull_meV_per_atom": 0, "magnetic_order": "none"}, "notes_on_the_results": {"notes": ["By Löwdin's projections, Al's p orbital along the axis of Vzz holds 0.83 electrons, and the two across it 0.72 each on average. These counts move charge from anions to cations, so they compare only between sites with like neighbours, and to about 0.03 electron. In our tests an imbalance of under 0.2 electron followed the gradient poorly.", "At Lu and Rh, a coarser mesh of k-points may change the gradient by up to a quarter, or by 0.04 × 10²¹ V/m² where it is small.", "The remaining notes are on the crystal's structure and ground state.", "Learned potentials relaxed some other structures of this formula and put them higher, and DFT didn't calculate them, so one may still be lower."]}, "run_times": {"this_property": ["r²SCAN single point with electric field gradients, 2 runs (12 atoms): 14 s (420 k-points) and 22 s (840 k-points) on 16 vCPUs (AMD EPYC).", "r²SCAN single point (12 atoms, 420 k-points): 18 s on 16 vCPUs (AMD EPYC).", "Together these used 14 vCPU-minutes."]}}